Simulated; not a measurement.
{"step": "Hf–O + H₂O → Hf–OH + H–O", "site": "one of the stack's own Hf–O bonds", "place": "2.0 Å into the amorphous HfO₂ from interface 1, amorphous In₂O₃ under amorphous HfO₂", "stack": "amorphous HfO₂ on amorphous In₂O₃", "series": ["the reactions of one bond (at Hf166–O197, one of the stack's own Hf–O bonds) in a stack of amorphous HfO₂ on amorphous In₂O₃, by the reagent"], "model": "The clean cell has 250 atoms and is 11.0 × 11.0 Å in the plane. It repeats 14 Å of amorphous In₂O₃ and 12 Å of amorphous HfO₂, with no vacuum. The periodic stack has 14 Å of amorphous In₂O₃ and 12 Å of amorphous HfO₂, with two abrupt interfaces and no hydrogen. Both glasses were melted and quenched together, with walls to keep their cations from mixing, on the learned potential NEP89, and then annealed on the learned potential PET-MAD, while a restraint kept the layers from polarising along the normal. This one was chosen from 8 that r²SCAN relaxed, by their energies, gaps, built-in fields and odd coordinations. r²SCAN aged it by keeping whichever of 420 local disturbances lowered it without ordering the glass further, and relaxed its atoms and its period at a fixed area. It is one model of many possible local structures.", "method": "Plane-wave PAW DFT in our DFT code, with waves that fade out about a cutoff of 510 eV and end at 561, the one k-point (¼, ¼, ¼) and 0.01 eV of Gaussian smearing. A model of springs sketched routes for this step, with its possible partners and the sides from which they meet. A learned potential followed those, and proposed 2 routes. The meta-GGA r²SCAN took a single point at each one's top, and relaxed the ends of each, with all atoms free in a fixed lattice. It ran a climbing-image nudged elastic band of five inner images on 1 of them. The screened hybrid HSE06 then relaxed that route's ends and band again. The values in the double range-separated hybrid HISS are single points on HSE06's structures. The values in r²SCAN+rVV10 and the GGA RPBE are single points on r²SCAN's structures. The periodic images of each stage's fitted dipole are removed by this study's own model of layered dielectrics. Every functional's start, top and end were solved with a search for lower electronic states. This is one step at one site of one model, and another mechanism can be lower. The energies have no vibrations, tunnelling or temperature.", "known_errors": "Against 10 measured activation energies of H₂'s reaction with dangling bonds and of the H's loss, with zero-point terms, HSE06 was 0.35 eV off on average (16% of their size). That missed our marks, but beat predicting no change between like cases. The others' mean misses were: HISS 0.36 eV (17%), r²SCAN 0.39 eV (18%). At the Si and Ge of a channel, its barriers counted from H₂ in the gas were on average 0.33 eV too low (21%), and its energies to free an H atom 0.48 eV too high (18%). Some of the measured barriers count from H₂ dissolved in the oxide, which could move that first error by 0.1 eV (6%) either way. Those are all in Si, SiGe, SiC or SiO₂, and no other material's, passivant's or step's energy was checked. In 162 cases drawn at random, a wider search from another seed found a top over 0.1 eV lower in r²SCAN for 11, by up to 1.05 eV (65% of its barrier). In 124 cases, VASP's r²SCAN barrier on the same structures differed by 0.01 eV on average (0.9%).", "notes": ["In HSE06 and r²SCAN no part of the molecule ends on the bond's own Hf166.", "In HSE06 and r²SCAN an atom over 5 Å away moves by over 0.4 Å between the ends, so the energies may include a change in the stack itself.", "The two paths differ in whether In34–O86, In13–O90, In29–O116 and Hf169–O218 change, so some of the functionals' spread may come from that."], "conventions": "The reaction energy is the end's less the start's. Each is this route's own local minimum, with the reactants or the products side by side, and their lowest form can lie well under it. Atoms keep their numbers in the clean stack, but for added ones and the site's own H, which follow those, and z runs across the layers. Each near atom is given in one periodic image, so a bond may cross the cell's edge. An IAO charge is an atom's charge in our DFT code's intrinsic atomic orbitals.", "bonds_in_HSE06": {"broken": ["In5–O251", "In8–O64", "In13–O174", "In15–O111", "In17–O57", "In24–O61", "In34–O86", "In38–O126", "In38–O225", "In51–O83", "O129–Hf131", "Hf139–O224", "Hf166–O197", "Hf169–O183", "O251–H253"], "formed": ["In2–O79", "In8–O239", "In13–O90", "In17–O126", "In24–O174", "In46–O225", "In51–O61", "O129–Hf147", "Hf139–O220", "Hf139–O250", "Hf145–O251", "O197–H253"]}, "barrier_eV": {"HSE06": 1.4, "HISS": 1.53, "r²SCAN": 1.32, "r²SCAN+rVV10": 1.3, "RPBE": 1.08}, "reverse_barrier_eV": {"HSE06": 1.38, "HISS": 1.48, "r²SCAN": 1.36, "r²SCAN+rVV10": 1.37, "RPBE": 1.33}, "reaction_energy_eV": {"HSE06": 0.02, "HISS": 0.05, "r²SCAN": -0.05, "r²SCAN+rVV10": -0.07, "RPBE": -0.25}, "eV over the neutral site alone and H₂O in the gas": {"start": {"HSE06": 0.12, "HISS": -0.14, "r²SCAN": -0.09, "r²SCAN+rVV10": -0.36, "RPBE": 1.32}, "top": {"HSE06": 1.52, "HISS": 1.39, "r²SCAN": 1.22, "r²SCAN+rVV10": 0.93, "RPBE": 2.4}, "end": {"HSE06": 0.14, "HISS": -0.09, "r²SCAN": -0.14, "r²SCAN+rVV10": -0.43, "RPBE": 1.07}}, "agreement_of_the_functionals": {"spread_of_the_barrier": "0.45 eV, or 32% of HSE06's barrier", "all_give_the_reaction_energy_one_sign": false}, "paths": {"HSE06": {"distance_along_it_angstrom": [0.0, 1.82, 3.42, 5.2, 6.53, 7.74, 8.98], "uncorrected_energy_eV": [0.0, 0.22, 0.95, 1.41, 0.89, 0.29, 0.02], "lengths_angstrom": {"In2–O79": [2.9, 2.35, 2.36, 2.37, 2.37, 2.37, 2.49], "In5–O251": [2.3, 2.31, 3.02, 3.4, 3.81, 3.76, 3.57], "In8–O64": [2.35, 3.27, 3.39, 3.43, 3.49, 3.55, 3.56], "In8–O239": [3.07, 2.47, 2.37, 2.37, 2.35, 2.33, 2.32], "In13–O90": [2.64, 2.31, 2.25, 2.2, 2.26, 2.28, 2.28], "In13–O174": [2.25, 2.56, 2.74, 2.82, 2.8, 2.87, 2.95], "In15–O111": [2.32, 2.39, 2.45, 2.52, 2.65, 2.75, 2.65], "In17–O57": [2.42, 3.02, 3.21, 3.24, 3.27, 3.32, 3.36], "In17–O126": [2.68, 2.55, 2.48, 2.42, 2.38, 2.34, 2.28], "In24–O61": [2.34, 2.39, 2.48, 2.53, 2.64, 2.92, 3.17], "In24–O174": [2.89, 2.43, 2.34, 2.25, 2.27, 2.26, 2.27], "In34–O86": [2.29, 2.33, 2.38, 2.4, 2.41, 2.44, 2.59], "In38–O126": [2.29, 2.32, 2.32, 2.52, 2.66, 2.81, 3.02], "In38–O225": [2.3, 2.58, 3.07, 3.27, 3.33, 3.43, 3.58], "In46–O225": [3.3, 3.05, 2.55, 2.45, 2.4, 2.35, 2.32], "In51–O61": [3.14, 3.17, 3.17, 3.17, 3.1, 2.91, 2.39], "In51–O83": [2.28, 2.25, 2.23, 2.24, 2.25, 2.3, 2.73], "O129–Hf131": [2.13, 2.78, 2.85, 3.04, 3.09, 3.09, 3.04], "O129–Hf147": [3.12, 2.24, 2.19, 2.16, 2.15, 2.16, 2.17], "Hf139–O220": [3.63, 3.56, 3.36, 2.75, 2.45, 2.32, 2.35], "Hf139–O224": [2.24, 2.47, 3.0, 3.28, 3.53, 3.45, 3.34], "Hf139–O250": [3.08, 2.78, 2.37, 2.44, 2.42, 2.64, 2.55], "Hf145–O251": [3.46, 3.43, 2.69, 2.3, 2.24, 2.11, 2.14], "Hf166–O197": [2.79, 2.63, 2.89, 3.14, 3.23, 3.36, 3.29], "Hf166–O251": [5.1, 4.85, 4.3, 4.03, 3.69, 3.75, 3.98], "Hf169–O183": [2.31, 2.47, 2.81, 3.12, 3.25, 3.31, 3.28], "O197–H253": [3.94, 3.77, 3.18, 2.25, 1.39, 0.96, 0.98], "O251–H253": [1.0, 1.0, 0.98, 0.98, 1.06, 2.1, 2.82]}}, "r²SCAN": {"distance_along_it_angstrom": [0.0, 1.72, 3.31, 5.0, 6.35, 7.47, 8.66], "uncorrected_energy_eV": [0.0, 0.12, 0.87, 1.32, 0.82, 0.24, -0.05], "lengths_angstrom": {"In2–O79": [2.77, 2.36, 2.39, 2.4, 2.41, 2.41, 2.45], "In5–O251": [2.28, 2.32, 3.05, 3.38, 3.8, 3.7, 3.51], "In8–O64": [2.4, 3.39, 3.44, 3.48, 3.54, 3.58, 3.62], "In8–O239": [3.03, 2.37, 2.35, 2.35, 2.33, 2.32, 2.31], "In13–O174": [2.38, 2.62, 2.73, 2.78, 2.77, 2.83, 2.98], "In15–O111": [2.32, 2.39, 2.43, 2.49, 2.6, 2.67, 2.64], "In17–O57": [2.44, 3.17, 3.28, 3.31, 3.33, 3.36, 3.42], "In17–O126": [2.68, 2.5, 2.45, 2.41, 2.38, 2.35, 2.28], "In24–O61": [2.36, 2.38, 2.45, 2.47, 2.6, 2.8, 3.16], "In24–O174": [2.73, 2.41, 2.33, 2.27, 2.28, 2.28, 2.28], "In29–O116": [2.82, 2.84, 2.68, 2.67, 2.67, 2.61, 2.46], "In38–O126": [2.29, 2.34, 2.33, 2.5, 2.63, 2.73, 3.04], "In38–O225": [2.29, 2.82, 3.07, 3.24, 3.31, 3.39, 3.6], "In46–O225": [3.31, 2.74, 2.5, 2.42, 2.37, 2.35, 2.31], "In51–O61": [3.16, 3.17, 3.2, 3.2, 3.13, 3.01, 2.45], "In51–O83": [2.26, 2.27, 2.25, 2.25, 2.26, 2.28, 2.62], "O129–Hf131": [2.16, 2.64, 2.77, 2.98, 3.05, 3.06, 3.0], "O129–Hf147": [3.0, 2.28, 2.21, 2.16, 2.15, 2.16, 2.17], "Hf139–O220": [3.66, 3.65, 3.45, 2.88, 2.51, 2.37, 2.38], "Hf139–O224": [2.25, 2.33, 2.93, 3.27, 3.53, 3.47, 3.36], "Hf139–O250": [3.02, 2.87, 2.36, 2.38, 2.38, 2.52, 2.48], "Hf145–O251": [3.44, 3.41, 2.64, 2.31, 2.23, 2.12, 2.15], "Hf166–O197": [2.73, 2.6, 2.84, 3.1, 3.22, 3.33, 3.25], "Hf166–O251": [5.01, 4.82, 4.27, 4.02, 3.67, 3.77, 4.02], "Hf169–O183": [2.29, 2.34, 2.71, 3.09, 3.23, 3.31, 3.27], "Hf169–O218": [3.44, 3.3, 3.02, 2.78, 2.69, 2.7, 2.83], "O197–H253": [3.9, 3.8, 3.17, 2.21, 1.34, 0.96, 0.99], "O251–H253": [1.01, 1.01, 0.99, 0.98, 1.1, 2.16, 2.87]}}}, "hydrogen's_vibrations_in_r²SCAN": {"moving_atoms_with_all_others_held": ["H253"], "harmonic_modes_per_cm": {"start": [1045, 1256, 2734], "top": [523, 1408, 3222], "end": [884, 920, 3168]}, "note": "The top's unstable mode needs atoms that are held here, so it isn't among these, and the top's zero-point term keeps a mode too many.", "zero_point_energy_to_add_eV": {"barrier": {"H": 0.007, "D": 0.005}, "reverse_barrier": {"H": 0.011, "D": 0.008}, "reaction_energy": {"H": -0.004, "D": -0.003}}}, "rates": {"about": "Estimates as (kT/h) exp(−barrier/kT), with any zero-point term above, and with no entropy or tunnelling. They are for atoms that already lie as at that end, so the supply of a reactant isn't in them. A barrier under 0.15 eV has none, nor has a path with no top between its ends, or an end that is held or that lies over a dip. The isotope ratio is from the harmonic partition functions of the modes above. An error of 0.1 eV is a factor of 18 at 125 °C, and of 6 at 400 °C.", "forward at 125 °C": {"log10_per_second": {"HSE06": -4.9, "HISS": -6.5, "r²SCAN": -3.9, "r²SCAN+rVV10": -3.6, "RPBE": -0.8}, "spread_in_decades": 5.7, "rate_over_that_with_D_for_every_moving_H": 0.9}, "forward at 400 °C": {"log10_per_second": {"HSE06": 2.6, "HISS": 1.6, "r²SCAN": 3.2, "r²SCAN+rVV10": 3.4, "RPBE": 5.0}, "spread_in_decades": 3.4, "rate_over_that_with_D_for_every_moving_H": 0.9}, "reverse at 125 °C": {"log10_per_second": {"HSE06": -4.7, "HISS": -6.0, "r²SCAN": -4.4, "r²SCAN+rVV10": -4.6, "RPBE": -4.1}, "spread_in_decades": 1.9, "rate_over_that_with_D_for_every_moving_H": 0.9}, "reverse at 400 °C": {"log10_per_second": {"HSE06": 2.7, "HISS": 2.0, "r²SCAN": 2.9, "r²SCAN+rVV10": 2.8, "RPBE": 3.1}, "spread_in_decades": 1.1, "rate_over_that_with_D_for_every_moving_H": 0.9}}, "electrons_in_HSE06": {"gap of amorphous In₂O₃, eV": 2.04, "start": {"iao_charges": {"O251": -0.69, "H252": 0.36, "H253": 0.37, "Hf166": 1.52, "O197": -0.72}}, "top": {"iao_charges": {"O251": -0.64, "H252": 0.39, "H253": 0.35, "Hf166": 1.5, "O197": -0.72}}, "end": {"iao_charges": {"O251": -0.77, "H252": 0.36, "H253": 0.37, "Hf166": 1.49, "O197": -0.72}}}, "ends_in_HSE06": {"start": [{"atom": "O251", "bonds_angstrom": {"H253": 1.003, "H252": 1.023, "In24": 2.282, "In5": 2.296}, "bond_angles_degrees": [85.2, 100.2, 112.0, 113.6, 116.9, 129.9]}, {"atom": "H252", "bonds_angstrom": {"O251": 1.023}}, {"atom": "H253", "bonds_angstrom": {"O251": 1.003}}, {"atom": "Hf166", "bonds_angstrom": {"O177": 2.021, "O174": 2.082, "O183": 2.104, "O129": 2.145, "O204": 2.201, "O68": 2.251, "O98": 2.365, "O197": 2.786}}, {"atom": "O197", "bonds_angstrom": {"Hf141": 1.941, "Hf139": 1.985, "Hf166": 2.786}, "bond_angles_degrees": [91.4, 119.3, 144.9]}], "end": [{"atom": "O251", "bonds_angstrom": {"H252": 0.968, "Hf145": 2.137, "In24": 2.172}, "bond_angles_degrees": [113.1, 118.0, 123.5]}, {"atom": "H252", "bonds_angstrom": {"O251": 0.968}}, {"atom": "H253", "bonds_angstrom": {"O197": 0.981}}, {"atom": "Hf166", "bonds_angstrom": {"O177": 2.037, "O174": 2.089, "O129": 2.091, "O183": 2.109, "O68": 2.132, "O204": 2.205, "O98": 2.265}}, {"atom": "O197", "bonds_angstrom": {"H253": 0.981, "Hf139": 2.078, "Hf141": 2.115}, "bond_angles_degrees": [105.2, 116.4, 122.8]}]}, "near_atoms_in_HSE06_angstrom": {"start": {"H253": [-1.2, 0.18, -1.1], "O251": [-0.6, 0.97, -1.21], "H252": [-1.01, 1.62, -0.53], "O107": [0.55, -1.36, -0.82], "In24": [1.61, 0.47, -0.94], "O197": [0.76, -1.5, 1.88], "Hf139": [-0.83, -1.8, 0.72], "O237": [-2.26, -0.75, -0.49], "O68": [1.55, 1.45, 1.07], "Hf145": [-0.45, 1.79, 2.16], "O224": [-1.51, -0.06, 1.96], "O202": [1.53, 2.41, -1.72], "O191": [-1.78, 2.25, 0.53], "O174": [3.62, -0.6, 0.84], "In31": [-3.18, 0.6, 0.81], "O61": [1.23, 0.2, -3.23], "O204": [0.86, 0.85, 3.41], "In5": [0.08, 2.06, -3.11], "Hf166": [2.8, 0.28, 2.54], "O220": [-1.77, -2.38, -2.73], "O173": [-1.88, 2.71, -2.9], "O250": [1.46, -3.85, 0.56], "O243": [-2.09, -2.64, 2.26], "Hf141": [1.84, -3.02, 2.41], "In38": [-2.49, 3.68, -1.05], "O183": [2.61, -1.47, 3.69], "O177": [3.74, 2.07, 2.58], "In13": [4.82, 0.89, -0.35], "Hf147": [5.14, -2.11, 0.89], "O90": [-4.41, 2.66, -1.2], "O129": [4.79, -0.08, 3.24], "O111": [0.54, -2.09, -4.97], "O98": [2.98, 0.58, 4.87], "O239": [1.04, 3.55, -4.36], "In51": [0.26, -0.39, -6.16], "O126": [-3.76, 4.96, 0.38], "In15": [2.8, -2.58, -5.01], "Hf131": [-5.32, 1.84, 3.45], "In17": [-5.11, -4.5, -1.36], "Hf169": [4.58, -1.23, 4.87], "O86": [-3.56, 1.1, -6.42], "In8": [3.62, 5.18, -4.65], "In34": [-4.99, -0.41, -5.47], "O225": [-3.4, 5.47, -2.16], "In46": [-4.77, -3.67, -4.52], "O83": [-0.36, 0.96, -7.89], "O64": [4.43, -3.82, -5.59], "O57": [5.33, -5.33, -3.56], "O79": [4.37, 4.33, -6.42], "In2": [2.69, 4.93, -8.7]}, "top, those over 0.1 Å from the start": {"H253": [0.0, 0.0, 0.0], "O251": [-0.38, 0.9, 0.03], "H252": [-1.2, 0.7, -0.48], "O107": [0.58, -1.21, -0.98], "In24": [1.94, 0.47, -0.82], "O197": [0.36, -1.53, 1.61], "Hf139": [-0.88, -2.16, 0.25], "O237": [-2.29, -0.71, -0.41], "O68": [1.66, 1.55, 1.16], "O224": [-1.79, 0.12, 2.43], "O202": [1.46, 2.35, -1.59], "O191": [-2.15, 2.37, 0.83], "O174": [3.31, -0.54, 0.66], "In31": [-3.23, 0.58, 0.93], "O204": [0.86, 1.01, 3.45], "In5": [0.21, 1.98, -3.15], "O220": [-1.75, -2.41, -2.35], "O173": [-1.77, 2.15, -2.59], "O250": [0.98, -3.73, 0.35], "O243": [-2.14, -2.63, 2.02], "Hf141": [1.57, -2.92, 2.31], "In38": [-2.42, 3.34, -0.95], "O183": [2.01, -1.37, 3.52], "In13": [5.12, 1.14, -0.7], "Hf147": [4.95, -1.84, 1.13], "O90": [-4.47, 2.73, -1.31], "O129": [4.5, -0.73, 2.93], "O111": [0.44, -2.17, -4.99], "O98": [3.13, 0.45, 4.8], "O239": [1.22, 3.53, -4.45], "In51": [0.3, -0.48, -6.18], "O126": [-3.86, 5.09, 0.16], "In15": [2.91, -2.71, -5.01], "Hf131": [-5.3, 2.01, 3.43], "In17": [-5.21, -4.35, -1.1], "Hf169": [4.79, -1.18, 4.92], "In8": [3.3, 4.64, -4.7], "In34": [-4.99, -0.57, -5.44], "O225": [-3.76, 5.86, -2.54], "In46": [-4.73, -3.8, -4.34], "O64": [4.7, -3.42, -5.77], "O57": [5.03, -5.48, -4.04], "O79": [4.24, 4.26, -6.6], "In2": [2.89, 4.74, -8.48]}, "end, those over 0.1 Å from the start": {"H253": [-0.33, -0.97, 2.14], "O251": [-0.31, 0.99, 0.11], "H252": [-1.03, 0.51, -0.33], "O107": [0.51, -1.3, -1.09], "In24": [1.66, 0.41, -0.59], "O197": [0.24, -1.51, 1.55], "Hf139": [-1.01, -2.15, 0.02], "O237": [-2.36, -0.65, -0.44], "O68": [1.69, 1.64, 1.24], "O224": [-1.7, 0.06, 2.43], "O202": [1.44, 2.18, -1.73], "O191": [-2.24, 2.4, 0.92], "O174": [3.16, -0.62, 0.77], "In31": [-3.24, 0.59, 0.98], "O61": [1.23, -0.01, -3.7], "O204": [0.83, 1.0, 3.45], "In5": [0.23, 1.84, -3.32], "O220": [-1.8, -2.49, -2.16], "O173": [-1.73, 2.0, -2.71], "O250": [0.99, -3.7, 0.38], "O243": [-2.17, -2.58, 1.95], "Hf141": [1.62, -2.94, 2.3], "In38": [-2.27, 3.03, -1.02], "O183": [1.9, -1.35, 3.46], "O177": [3.81, 2.09, 2.65], "In13": [5.01, 1.12, -0.72], "Hf147": [4.94, -1.81, 1.15], "O90": [-4.44, 2.7, -1.3], "O129": [4.49, -0.72, 2.97], "O111": [0.34, -2.41, -4.97], "O98": [3.1, 0.44, 4.81], "O239": [1.21, 3.46, -4.55], "In51": [0.46, -0.52, -5.91], "O126": [-3.96, 5.21, 0.2], "In15": [2.95, -2.87, -4.98], "Hf131": [-5.28, 2.02, 3.42], "In17": [-5.25, -4.37, -1.05], "Hf169": [4.82, -1.18, 4.95], "In8": [3.28, 4.51, -4.73], "In34": [-5.08, -0.68, -5.42], "O225": [-3.81, 5.86, -2.57], "In46": [-4.73, -3.87, -4.28], "O83": [-0.28, 1.09, -7.98], "O64": [4.76, -3.42, -5.76], "O57": [5.0, -5.57, -4.1], "O79": [4.25, 4.18, -6.62], "In2": [2.86, 4.8, -8.59]}}, "run_times": ["r²SCAN relaxation in our DFT code (250 atoms): 114 s on 16 vCPUs (AMD EPYC).", "r²SCAN single point with a search for lower states in our DFT code, 4 runs (250 to 253 atoms): 163 to 280 s each on 32 vCPUs (AMD EPYC, Intel Xeon).", "sketches of the reaction's routes from a model of springs: 5 s on 2 vCPUs (AMD EPYC).", "searches for saddles and their ends with a learned potential, and not DFT (253 atoms): 73 s on one shared H100.", "r²SCAN single point in our DFT code, 2 runs (253 atoms): 100 to 121 s each on 16 vCPUs (AMD EPYC).", "r²SCAN relaxation of a reaction's end in our DFT code, 4 runs (253 atoms): 286 to 612 s each on 16 vCPUs (AMD EPYC).", "r²SCAN elastic band in our DFT code (253 atoms): 1,348 s on 32 vCPUs (AMD EPYC).", "HSE06 relaxation in our DFT code (250 atoms): 29 s on one H200.", "HSE06 single point with a search for lower states in our DFT code, 4 runs (250 to 253 atoms): 55 to 70 s each on one H200.", "HSE06 relaxation of a reaction's end in our DFT code, 2 runs (253 atoms): 22 to 29 s each on one H200.", "HSE06 elastic band in our DFT code (253 atoms): 164 s on one H200.", "HISS single point with a search for lower states in our DFT code, 4 runs (250 to 253 atoms): 83 to 87 s each on one H200.", "RPBE single point with a search for lower states in our DFT code, 4 runs (250 to 253 atoms): 129 to 214 s each on 32 vCPUs (AMD EPYC, Intel Xeon).", "r²SCAN+rVV10 single point with a search for lower states in our DFT code, 4 runs (250 to 253 atoms): 131 to 293 s each on 32 vCPUs (AMD EPYC, Intel Xeon).", "r²SCAN displacements of hydrogen in our DFT code, 3 runs (253 atoms): 243 to 414 s each on 16 vCPUs (AMD EPYC)."]}